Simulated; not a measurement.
{"step": "Zr(CH3O)(MeCp)2* → Zr(CH3O)(MeCp)* + (MeCp)*", "abbreviations": {"MeCp": "methylcyclopentadienyl, C6H7"}, "face": "D0₂₃-ZrAl₃(110)", "about": "Part of a network of reactions for the thermal atomic layer deposition of ZrAl3 on itself. The slab was cut from the crystal at rev-vdW-DF2's lattice (a = 4.007, c = 17.296 Å), and is 8.6 Å thick, with its lowest 57% of atoms held and Al outermost. In rev-vdW-DF2 it had the lowest surface energy of 26 endings of 5 low-index faces that aren't polar, each in its smallest cell, at chemical potentials midway between those of the film's equilibria with its two neighbouring solids. In rev-vdW-DF2's tests of this slab with Cl, CO and an adatom, a finer k-mesh than the energies' moved an energy of adsorption by up to 0.03 eV (1.9%), a wider cell (where the site was the same) by 0.01 eV (0.7%), and more held layers by 0.05 eV (3.6%), where the percentages are of those energies' mean size. The film is taken to be this form of the crystal, though it may grow in another, or be amorphous.", "method": "Plane-wave PAW DFT in our DFT code. rev-vdW-DF2 made the structures and vibrations, from starts that learned potentials proposed, and r²SCAN+rVV10, optB88-vdW and RPBE are single points on those structures. optB88-vdW is close kin to rev-vdW-DF2, so their agreement shows little, and RPBE has no dispersion, so it binds large fragments too weakly. A star marks what is adsorbed. Each fragment is alone in its cell on a clean face, where a film that grows is crowded and rough. Energies are electronic, with no zero-point energy unless they say so. The slab is Al110Zr30, with its lowest 80 atoms held, in a cell of 2.45 nm² by 27.5 Å, with a dipole correction. Its k-mesh is 2×2 shifted for structures and 2×2 shifted for energies, which are extrapolated from a Gaussian smearing of 0.2 eV. Each energy had a search for lower electronic states. rev-vdW-DF2's also tested for a magnet, and the other methods have spin only where it found one. Wavenumbers are with the slab held still, so by the reduced mass the stretch of a bond to one of its atoms is too low, by up to about half where that atom is much the lighter. Reactants and products are each at their lowest found, and apart, from runs that aren't among those timed here. Atoms count as bonded within 1.22 times the sum of their covalent radii plus 0.1 Å, and hollows of different stacking aren't told apart.", "search": "The learned potential PET-MAD began 32 scans, and refined the lowest, which it also tried at 24 other places. Another learned potential climbed from 32 copies of the lowest tops. A second search began from a low pose of Zr(CH3O)(MeCp)2* that DFT had relaxed. DFT tried 3 of the lowest paths, and a lower one may exist. Moves between sites and conformers are taken to be faster than the step. One calculator jumped between all these structures, which is the likely cause of any warning on its trajectory's energy.", "known_errors": ["Against 15 barriers of small molecules on Ru, Rh, Ir and NiAl, derived from measurements (three are those of functionals that match molecular beams, one of them RPBE), the mean absolute error was 0.41 eV (46% of the mean size) in rev-vdW-DF2, 0.50 (55%) in r²SCAN+rVV10, 0.35 (39%) in optB88-vdW and 0.16 (18%) in RPBE. On average rev-vdW-DF2 put the 7 from the gas 0.56 eV (77%) too low, the 5 splittings on the surface 0.29 eV (31%) too low and the 3 recombinations 0.28 eV (22%) too high. In rev-vdW-DF2, 29 differences between them of over 0.2 eV (0.87 on average) were 58% off, and 86% had the right sign. So rev-vdW-DF2 missed our pass mark (0.2 eV and 25%, with differences under 50% off and 85% right in sign). RPBE met it. Trends between faces are barely tested. No measured case had a halogen, a precursor or a large ligand, or was on Mo or a silicide.", "In all 26 whole reactions that were checked against tabulated enthalpies (of metal halides, carbonyls and RuO₄), all four methods put the way from the gaseous precursor to the film too far uphill, by a mean 1.6 to 1.9 eV a molecule (47% to 57% of the mean size). Their spread doesn't show this error, and how it's shared among the steps is unknown.", "A random 162 steps were searched again on PET-MAD alone, about three times as hard and from another seed. In rev-vdW-DF2 its top was over 0.1 eV lower (about 14% of a typical barrier) in 24, and that much higher in 11. Only 10 of the lower ones were converged saddles that lead to the products, and those were at most 0.5 eV lower.", "As a test of the program alone, VASP made r²SCAN+rVV10 single points on the same structures for 1099 steps of smaller fragments without spin. Its barriers differed from our DFT code's by a mean 0.004 eV (0.6% of their mean size), and by at most 0.03."], "outcome": "In DFT a rough band between a minimum of the reactants and one of the products showed no saddle above both, so the top is the highest minimum on it.", "top_above_the_reactants_eV": {"rev-vdW-DF2": 0.59, "r²SCAN+rVV10": 0.57, "optB88-vdW": 0.71, "RPBE": 0.88, "range": "0.31 eV, 45% of their mean size (0.14 eV without RPBE)"}, "reaction_energy_eV": {"rev-vdW-DF2": -0.26, "r²SCAN+rVV10": -0.3, "optB88-vdW": -0.16, "RPBE": -0.29, "range": "0.14 eV, 55% of their mean size (0.14 eV without RPBE)", "signs": "agree"}, "rates": {"about": "By transition-state theory, at kT/h over the highest in free energy of the top and the two sides, with no tunnelling, diffusion or count of equivalent paths. Where two fragments meet, a constant is per site, and is to be multiplied by both coverages. The adsorbate's atoms vibrate harmonically on a rigid slab, with imaginary modes and those under 50 cm⁻¹ raised to that, which understates the entropy of what is loosely bound.", "°C": [200, 300, 400], "forward": {"rev-vdW-DF2_zero_point_change_to_the_top_eV": -0.08, "rev-vdW-DF2_prefactor_over_the_top_at_300_°C_per_s": "4.0e+13", "log10_rate_constant_per_s": {"rev-vdW-DF2": [8.0, 9.1, 9.9], "r²SCAN+rVV10": [8.2, 9.3, 10.1], "optB88-vdW": [6.7, 8.1, 9.0], "RPBE": [4.9, 6.6, 7.7], "range": [3.3, 2.7, 2.4], "range_without_RPBE": [1.5, 1.2, 1.1]}}, "backward": {"rev-vdW-DF2_zero_point_change_to_the_top_eV": -0.03, "rev-vdW-DF2_prefactor_over_the_top_at_300_°C_per_s": "8.7e+12", "log10_rate_constant_per_s": {"rev-vdW-DF2": [4.0, 5.7, 6.8], "r²SCAN+rVV10": [3.8, 5.5, 6.7], "optB88-vdW": [3.9, 5.6, 6.7], "RPBE": [0.7, 2.9, 4.5], "range": [3.3, 2.8, 2.3], "range_without_RPBE": [0.2, 0.2, 0.1]}}}, "in_rev-vdW-DF2": {"apart": {"Zr(CH3O)(MeCp)2*": "Zr to 2 Al; O to 1 Al", "Zr(CH3O)(MeCp)*": "Zr to 5 Al; O to 1 Al", "(MeCp)*": "C to 1 Al (×2)"}, "along_the_path": {"before": {"eV_against_the_top_on_the_structures_mesh": 0.0, "parting_Zr1–C20_Å": 2.76, "bonded": "Zr to 4 Al and 1 Zr; C to 1 Al (×2); O to 1 Al"}, "top": {"eV_against_the_top_on_the_structures_mesh": 0.0, "parting_Zr1–C20_Å": 2.76, "bonded": "Zr to 4 Al and 1 Zr; C to 1 Al (×2); O to 1 Al"}, "after": {"eV_against_the_top_on_the_structures_mesh": -0.06, "parting_Zr1–C20_Å": 3.48, "bonded": "Zr to 4 Al and 1 Zr; C to 1 Al (×2); O to 1 Al"}}, "at_the_top": {"bonds_to_the_slab_Å": {"Zr1–Al(s)": [3.06, 3.13, 3.21, 3.32], "Zr1–Zr(s)": [3.16], "C24–Al(s)": [2.45], "C26–Al(s)": [2.27], "O32–Al(s)": [1.89]}, "own_bonds_Å": {"Zr1–C6": 2.6, "C2–C6": 1.5, "Zr1–C7": 2.56, "C6–C7": 1.43, "Zr1–C9": 2.52, "C7–C9": 1.42, "Zr1–C11": 2.51, "C9–C11": 1.42, "Zr1–C13": 2.54, "C6–C13": 1.42, "C11–C13": 1.43, "C15–C19": 1.49, "Zr1–C20": 2.76, "C19–C20": 1.4, "Zr1–C22": 2.79, "C20–C22": 1.44, "C22–C24": 1.43, "C19–C26": 1.43, "C24–C26": 1.44, "Zr1–O32": 2.14, "C28–O32": 1.43}, "bader_charge_e": -0.62, "bader_charges_e": {"Zr1": 1.57, "C2": 0.02, "C6": -0.13, "C7": -0.16, "C9": -0.14, "C11": -0.19, "C13": -0.17, "C15": 0.02, "C19": -0.0, "C20": -0.16, "C22": -0.28, "C24": -0.24, "C26": -0.37, "C28": 0.48, "O32": -1.35}, "work_function_eV": {"clean": 4.21, "with_it": 3.52}, "d_band_centre_of_the_bonded_atoms_when_clean_eV": 1.24, "largest_move_of_a_slab_atom_Å": 0.16, "wavenumbers_cm-1": "41 52 55 62 68 84 94 95 107 111 118 134 138 157 171 175 179 200 215 266 285 300 322 327 335 341 400 548 586 588 604 615 625 665 672 719 775 779 796 830 830 844 877 920 924 958 960 990 1002 1007 1012 1017 1019 1039 1050 1054 1126 1146 1190 1206 1218 1228 1321 1339 1342 1356 1361 1363 1373 1393 1415 1420 1422 1429 1432 1439 1446 1474 1474 2879 2901 2918 2970 2971 2972 2982 2999 3013 3063 3086 3086 3107 3113 3118 3120 3154", "structure_Å": "Zr1 0.00 0.00 1.67; C2 0.57 -3.16 3.57; H3 1.24 -3.62 4.32; H4 0.64 -3.76 2.65; H5 -0.46 -3.24 3.96; C6 0.98 -1.74 3.35; C7 0.53 -0.61 4.10; H8 -0.26 -0.64 4.85; C9 1.32 0.51 3.76; H10 1.24 1.51 4.19; C11 2.25 0.11 2.77; H12 3.05 0.72 2.35; C13 2.03 -1.28 2.50; H14 2.61 -1.89 1.82; C15 -4.10 2.19 3.07; H16 -4.19 2.76 2.12; H17 -5.09 2.22 3.54; H18 -3.38 2.71 3.71; C19 -3.67 0.79 2.79; C20 -2.40 0.25 3.03; H21 -1.63 0.77 3.60; C22 -2.38 -1.13 2.61; H23 -1.67 -1.90 2.92; C24 -3.68 -1.44 2.13; H25 -4.07 -2.44 1.97; C26 -4.48 -0.24 2.23; H27 -5.57 -0.28 2.33; C28 -0.18 3.18 2.62; H29 -0.72 4.06 2.23; H30 0.87 3.47 2.80; H31 -0.65 2.86 3.57; O32 -0.24 2.12 1.66; Zr(s) -0.12 -0.32 -1.47; Al(s) -2.35 -1.48 0.07; Al(s) 0.02 -2.86 -0.01; Al(s) -0.23 2.40 -0.20; Al(s) 2.27 0.82 -0.32; Al(s) -4.88 0.14 0.03"}}, "notes": ["Whatever has over nine atoms other than H is in a wider cell than the rest. Each energy is taken against its own cell's clean slab.", "Another path has a saddle in rev-vdW-DF2, at +0.27 eV from this top."], "run_times": ["a search for a fragment's poses with the learned potential PET-MAD (172 atoms): 2,653 s on 16 vCPUs (Intel Xeon).", "a search for a step's saddles with the learned potential PET-MAD, 2 runs (172 atoms): 2,882 to 4,459 s each on 16 vCPUs (AMD EPYC).", "rev-vdW-DF2 search for a saddle and its ends in our DFT code, with the learned potential PET-MAD choosing the steps, 3 runs (172 atoms): 931 to 7,802 s each on 16 vCPUs (AMD EPYC, Intel Xeon).", "rev-vdW-DF2 relaxation of a slab in our DFT code (140 atoms): 65 s on 16 vCPUs (AMD EPYC).", "rev-vdW-DF2 single point on a slab in our DFT code, with a search for lower electronic states, 3 runs (140 to 172 atoms): 54 to 739 s each on 16 vCPUs (AMD EPYC, Intel Xeon).", "r²SCAN+rVV10 single point on a slab in our DFT code, with a search for lower electronic states, 2 runs (140 to 172 atoms): 318 to 366 s each on 16 vCPUs (Intel Xeon).", "optB88-vdW single point on a slab in our DFT code, with a search for lower electronic states, 2 runs (140 to 172 atoms): 87 to 145 s each on 16 vCPUs (Intel Xeon).", "RPBE single point on a slab in our DFT code, with a search for lower electronic states, 2 runs (140 to 172 atoms): 33 to 48 s each on 16 vCPUs (AMD EPYC).", "searches for saddles and their ends with a learned potential, and not DFT (172 atoms): 29 s on one shared H100.", "rev-vdW-DF2 force constants of an adsorbate by finite differences in our DFT code, 6 runs (172 atoms): 1,179 to 4,114 s each on 16 vCPUs (AMD EPYC, Intel Xeon)."]}